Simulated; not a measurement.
{"formula": "Ta3Si", "space_group": "P4_2/n", "property": "relaxed structure and formation energy", "method": {"name": "r²SCAN", "program": "our DFT code", "known_error": "On alloys and other crystals with few anions or none in our tests, it missed measured formation enthalpies by 0.05 eV per atom and volumes by 1.5% on average."}, "notes": ["A learned potential took the relaxation's first steps, and DFT finished it. No distortion of lower symmetry was looked for, except any that an order of spins or orbitals brings, so the crystal may be unstable against one.", "The values with spin–orbit coupling rest on a further run, with no atom moved. All the others leave it out. In our tests on six compounds, our DFT code and VASP differed by 0.01 eV per atom on average in the coupling's effect on the formation energy.", "The hull is built from a list of measured and predicted phases of these elements, in the same method. Most of those were relaxed by a learned potential and then loosely by DFT, which in a few left the potential's cell as it was.", "In our tests the cohesive energies of 22 transition metals missed by 0.4 eV per atom on average, and a compound carries its elements' errors in proportion.", "The states at the Fermi level are averaged over about 0.1 eV.", "A label such as Ta1 counts that element's sites, in the structure's order.", "The formation energy is relative to bcc Ta and diamond Si."], "caution": "Some of these results are doubtful; see the notes after them.", "structure": {"origin_choice": 2, "cell": {"a": 10.168, "c": 5.194}, "sites": [["Ta", "8g", 0.0364, 0.563, 0.2357], ["Ta", "8g", 0.104, 0.2312, 0.0244], ["Ta", "8g", 0.1496, 0.6641, 0.7188], ["Si", "8g", 0.045, 0.2194, 0.5309]], "relaxed_in": "r²SCAN", "before_relaxation": {"source": "a calculated one from the Materials Project", "space_group": "P4_2/n", "origin_choice": 2, "cell": {"a": 10.174, "c": 5.196}, "sites": [["Ta", "8g", 0.0364, 0.5629, 0.2355], ["Ta", "8g", 0.104, 0.2314, 0.0242], ["Ta", "8g", 0.1495, 0.664, 0.7187], ["Si", "8g", 0.045, 0.2198, 0.5308]]}}, "values": {"formation_energy_eV_per_atom": -0.482, "energy_above_hull_meV_per_atom": 0, "cohesive_energy_eV_per_atom": 7.62, "band_gap_eV": 0.0, "states_at_fermi_level_per_eV_per_atom": 0.49, "unenhanced_sommerfeld_coefficient_mJ_per_K2_per_mol_of_atoms": 1.16, "density_g_per_cm3": 14.13, "volume_Å3_per_atom": 16.78, "magnetic_order": "none", "formation_energy_with_spin_orbit_eV_per_atom": -0.495, "band_gap_with_spin_orbit_eV": 0.0, "states_at_fermi_level_with_spin_orbit_per_eV_per_atom": 0.49, "dimensions_of_bonding": 3, "is_polar": false, "nearest_neighbours_Å": {"Ta–Si": 2.57}, "neighbours": {"Ta1": "3 Si (1 at 2.57, 1 at 2.66 and 1 at 2.82 Å) and 11 Ta (10 at 2.86 to 3.20 and 1 at 3.61 Å)", "Ta2": "4 Si at 2.58 to 2.70 Å and 11 Ta (8 at 2.87 to 3.16 and 3 at 3.55 to 3.61 Å)", "Ta3": "2 Si at 2.59 and 2.65 Å and 12 Ta at 2.69 to 3.22 Å", "Si": "9 Ta at 2.57 to 2.82 Å"}, "shortest_distances_of_other_pairs_Å": {"Si–Si": 3.75}, "lowest_mixture_of_other_formulas": [{"formula": "Ta2Si", "space_group": "I4/mcm", "share_of_atoms": 0.75, "formation_energy_eV_per_atom": -0.611, "structure_is_from": "the Materials Project"}, {"formula": "Ta", "space_group": "P-42_1m", "share_of_atoms": 0.25, "formation_energy_eV_per_atom": -0.01, "lies_below_the_elements_reference": true, "structure_is_from": "the Materials Project"}], "energy_above_that_mixture_meV_per_atom": -22}, "measured": ["Measured on Ta3Si (A15, Pm-3n): band gap 0 eV (a metal, no gap).", "Measured: density 14.11 g/cm³ (PTi3 type).", "Measured: formation enthalpy -154 kJ/mol (298 K).", "Measured: formation enthalpy -36.9 kcal/mol, or -0.4 eV/atom (298 K)."], "notes_on_the_results": {"notes": ["Learned potentials relaxed some other structures of this formula and put them higher, and DFT didn't calculate them, so one may still be lower. The nearest is in space group I-4, and is estimated to lie about 20 meV per atom higher.", "The relaxed crystal is itself among the listed phases, one from the Materials Project, and the Materials Project or the COD lists a sample in its space group.", "No lower state came from starting with parallel or opposed spins."]}, "run_times": {"relaxation_and_ground_state": ["The learned potential PET-MAD, first guess at the structure, which DFT may not use (32 atoms): 12 s on 4 vCPUs (AMD EPYC).", "Our DFT code, r²SCAN single point, 8 runs (32 atoms): from 17 s (64 k-points, light settings) to 81 s (72 k-points, spin-polarised, light settings) on 16 vCPUs, summing to 6.0 min.", "Our DFT code, r²SCAN single point, 3 runs (32 atoms): from 20 s (72 k-points, light settings) to 3.1 min (72 k-points, spin-polarised, light settings) on 4 vCPUs, summing to 4.3 min.", "Our DFT code, r²SCAN single point, 2 runs (spin-polarised, light settings): 11 s (64 atoms, 32 k-points) and 12 s (32 atoms, 72 k-points) on one H100 GPU.", "Our DFT code, r²SCAN relaxation (32 atoms, 72 k-points, 6 steps): 10 s on one H100 GPU.", "Our DFT code, r²SCAN single point with band energies (32 atoms, 80 k-points, bands at 83 k-points): 34 s on 16 vCPUs (AMD EPYC).", "Our DFT code, r²SCAN single point with density of states (32 atoms, 32 k-points, 256-point k-mesh for the density of states): 22 s on 16 vCPUs (AMD EPYC).", "Our DFT code, r²SCAN+SOC single point with density of states (32 atoms, 32 k-points, 256-point k-mesh for the density of states): 16 s on one H100 GPU.", "Together these used 2.2 vCPU-hours and 49 s of an H100."]}}